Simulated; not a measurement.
{"formula": "NaAlH4", "space_group": "I4_1/a", "property": "electronic permittivity and Born charges", "method": {"name": "HSE06 perturbation theory, with the ions held, on the structure from r²SCAN", "program": "dft", "known_error": "In our tests of HSE06 on 19 crystals without moments, the electronic permittivity was typically 2% from the measured one, and at worst 35% too low."}, "notes": ["The indices and the reflectance, at normal incidence, hold well below the gap and above the vibrations, and the polarisability is by Clausius and Mossotti's relation. A single permittivity is a mean over directions, and the single index and the reflectance follow from the mean electronic permittivity. The principal indices are listed lowest first, and the birefringence is their spread.", "Tensors have x along a and y in the plane of a and b, and a Born tensor is that of the atom at its site's listed position, with a row for each direction of the field.", "The structure's stability wasn't tested in HSE06.", "The remaining notes are on the crystal's structure and ground state.", "The gap in r²SCAN is typically 20 to 30% too narrow, by our tests."], "caution": "The crystal's structure or ground state is in some doubt; see the notes after the results.", "structure": {"origin_choice": 2, "cell": {"a": 4.957, "c": 11.052}, "sites": [["Na", "4a", 0, 0.25, 0.125], ["Al", "4b", 0, 0.25, 0.625], ["H", "16f", 0.1403, 0.013, 0.7055]], "relaxed_in": "r²SCAN", "starting_structure": "a measured one from the Crystallography Open Database"}, "values": {"electronic_permittivity": 3.03, "refractive_index": 1.74, "principal_refractive_indices": [1.729, 1.729, 1.764], "birefringence": 0.034, "reflectance_below_the_gap": 0.073, "electronic_polarisability_Å3_per_formula_unit": 6.54, "electronic_permittivity_tensor": [[2.99, 0, 0], [0, 2.99, 0], [0, 0, 3.11]], "born_charges_e": [{"site": "Na", "mean": 1.16, "tensor": [[1.19, -0.02, 0], [0.02, 1.19, 0], [0, 0, 1.09]]}, {"site": "Al", "mean": 1.8, "tensor": [[1.69, 0, 0], [0, 1.69, 0], [0, 0, 2.03]]}, {"site": "H", "mean": -0.74, "tensor": [[-0.69, 0.08, -0.12], [0.07, -0.75, 0.08], [-0.09, 0.1, -0.78]]}]}, "ground_state": {"method": "r²SCAN", "program": "dft", "energy_above_hull_meV_per_atom": 0, "magnetic_order": "none"}, "notes_on_the_results": {"notes": ["The remaining notes are on the crystal's structure and ground state.", "Its volume ends 5% smaller than in the measured structure from which it began, which is beyond the usual error.", "Only estimates put some other structures of this formula higher, so one may still be lower. They rest partly on a stored DFT result in the DFT code's r²SCAN, and partly on structures that a learned potential relaxed, and DFT didn't."]}, "run_times": {"this_property": ["HSE06 single point (12 atoms, 16 k-points): 5 s on 16 vCPUs (AMD EPYC).", "HSE06 DFPT permittivity and Born charges with their ground state (12 atoms, 16 k-points, further k-points of its own for the field's response): 10 s on 16 vCPUs (AMD EPYC).", "Together these used 4.0 vCPU-minutes."]}}